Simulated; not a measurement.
{"formula": "Mg2HgS3", "space_group": "Fdd2", "property": "point defect", "of": {"defect": "Fe on Mg's site", "site": ["Mg", "8a", 0, 0, 0]}, "method": {"name": "HSE06 supercell at one k-point, with the atoms held where r²SCAN left them after a search in PBEsol, and corrected for its size", "program": "VASP 6.6.1, with our DFT code for the band gap and the permittivities, and pydefect 0.10.1 for the correction", "known_error": "Twelve levels of V to Ni in five semiconductors, none an oxide or halide, lay 0.2 eV too near the valence band on average and up to 0.75."}, "notes": ["VASP then ran HSE06 on six of the defect's structures and on the perfect cell, with the atoms held. Those are the states that were stable in r²SCAN or might become so, with any other spin that lay lowest in PBEsol but that neither of the two could hold, and the hybrid hasn't tested any other charge. The valence-band top is the perfect cell's highest level, moved by r²SCAN's step from its k-point to the true top, and the gap of 2.7 eV is HSE06's by our DFT code. These values leave out spin–orbit coupling, which hardly changes the ground state's gap.", "Where Fe has a partly filled d or f shell, its levels are less sure, since its structures and spins come from semilocal functionals, and a hybrid too can misplace such a shell.", "An electron that might trap itself beside it wasn't sought. Only the nearest neighbours are listed, so longer bonds may be left out.", "The remaining notes are on the crystal's structure and ground state.", "The gap in r²SCAN is typically 20 to 30% too narrow, by our tests."], "caution": "Some of these results are doubtful; see the notes after them.", "values": {"host_band_gap_eV": 2.75, "stable_charges": [1, 0], "transition_levels": [{"charges": "+1/0", "above_valence_band_eV": 1.08, "below_conduction_band_eV": 1.67}]}, "structure": {"cell": {"a": 8.116, "b": 24.353, "c": 11.504}, "sites": [["Mg", "8a", 0, 0, 0], ["Mg", "8a", 0, 0, 0.4986], ["Mg", "16b", 0.0015, 0.1657, 0.4978], ["Hg", "16b", 0.0004, 0.3312, 0.4989], ["S", "16b", 0, 0.2455, 0.3684], ["S", "16b", 0.0102, 0.0811, 0.875], ["S", "16b", 0.0092, 0.4173, 0.8775]], "relaxed_in": "r²SCAN", "starting_structure": "a calculated one from the Alexandria database"}, "ground_state": {"method": "r²SCAN", "program": "our DFT code", "energy_above_hull_meV_per_atom": 34, "magnetic_order": "none"}, "notes_on_the_results": {"notes": ["Charges from +4 to −2 were calculated, in a supercell of 72 atoms whose images lie 11.5 Å apart. There, at one mean-value k-point, away from Γ, VASP relaxed 36 defect structures with PBEsol, and then, with r²SCAN, the best at each charge that the defect held. A relaxation stops, often at its first step in the second functional, once it is predicted to gain under 4 meV more in the first or 8 meV in the second, and that gain is counted. One that runs out of steps may have up to 50 meV left. The size correction (after Kumagai and Oba) uses a static permittivity of 9.1 to 9.9 by axis. Of three sites it is on the one that is lowest at a charge of 0, by 0.18 and 0.31 eV in PBEsol. Its other charges were started only there, and on another site its levels may differ.", "As the Fermi level rises through the gap, the defect's charge goes from +1 to 0. (+1/0) lies 1.08 eV above the valence-band top and 1.67 eV below the conduction-band bottom. No negative state was found to be stable in the gap.", "Counting from the valence-band top, the study from r²SCAN's energies, in the same gap, has (+1/0) at 1.54 eV.", "At a charge of 0, with four unpaired electrons and 96% of the atoms' spin on one Fe, it has 4 S at 2.35 Å, where Mg had 4 S at 2.44 Å. At a charge of +1, with five unpaired electrons and 87% of the atoms' spin on one Fe, it has 4 S at 2.29 to 2.32 Å, where Mg had 4 S at 2.44 Å.", "In HSE06 some of the charge is in a band at a charge of −2, so that state is left out.", "HSE06 often makes so wide a gap too narrow, by a few tenths of an eV or, in the widest, by over 2 eV, so levels may lie further from one edge or both than is given, and one just inside the true gap may be missed."]}, "run_times": {"this_property": ["Our DFT code, r²SCAN single point (24 atoms, 25 k-points): 18 s on 4 vCPUs (AMD EPYC).", "Our DFT code, HSE06 single point (24 atoms, 25 k-points): 1.7 min on 32 vCPUs (AMD EPYC).", "Our DFT code, r²SCAN single point with band energies (24 atoms, 32 k-points, bands at 4 k-points): 32 s on 4 vCPUs (AMD EPYC).", "Our DFT code, r²SCAN DFPT Γ-point phonons, permittivity and Born charges with their ground state (24 atoms, 32 k-points, further k-points of its own for the field's response): 3.4 min on 16 vCPUs (AMD EPYC).", "pydefect, finite-size charge corrections, 42 runs: 2 to 4 s each on 4 vCPUs (AMD EPYC), summing to 2.1 min.", "Its runs, timed or not, include those on the perfect crystal, and the semilocal search for the defect's structures."]}}